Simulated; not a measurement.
{"material": "amorphous SiO₂/largely crystalline HfO₂ with an oxide layer of 50% Dy and 50% La", "family": "dipole layers between amorphous silica and largely crystalline hafnia", "design": {"dopant": "La", "codopant": "Dy", "share": 50}, "added_cations_1e14_per_cm2": {"Dy": 3.63, "La": 3.63}, "method": "Learned potentials made this structure. NEP89 quenched the two films, and PET-MAD relaxed them, and then, with every mass set to 25 u, melted the middle of the stack at 5000 K, held it at 3200 K for 4.5 ps, cooled it to 1400 K in 9 ps and then to 100 K, and relaxed it. r²SCAN in our DFT code at 500 eV (PAW, Γ point, dipole correction) then relaxed it for up to 12 steps, towards 0.12 eV/Å. Atoms tagged 0 stayed where the potentials put them, and those tagged 2 moved as one body. The undoped stacks' and crystalline oxides' values were calculated beforehand in our DFT code, with the same PAW files. A threshold shift is the vacuum step of a blank, which is the same stack with a layer of HfO₂, less this stack's. The learned potential is poor for open 4f shells, so it melted Y in place of Dy, and only the DFT relaxation tells the two apart. There Dy is trivalent, with its 4f electrons held in the core, so their levels are left out of the gap.", "check_against_measurements": "This method missed its check: for six elements, differences between mean shifts were 0.32 V off, where 0.25 was allowed and predicting no change gives 0.44. That supports a large change's direction, and not its size. The other quantities are unchecked. Measured with Dy alone, in other stacks: about −0.25 V from a 1 nm cap, of which an unknown share reached the interface (Van Elshocht et al., Journal of Vacuum Science and Technology B 27, 209, 2009).", "limits": "There is no silicon channel, gate metal or fixed charge, and the layer was put at the interface by hand. The potentials have no explicit long-range electrostatics. PET-MAD's energies favour large dipoles more than r²SCAN's do, so it probably exaggerates differences between layers. The slab's free faces can set its gap. The melt's height is fixed by an assumed volume for each oxide, which the added thickness mostly repeats.", "note": "This is one small glass. Its step scatters from glass to glass by 0.6 to 1.2 V, depending on the layer, so only the mean of many is a prediction. A state's shares are as our DFT code divides it among the atoms, and another division would give other shares.", "caution": "Some of these results are doubtful; see the notes after them.", "zero_of_the_shifts": "The blank only adds HfO₂ to HfO₂, which should shift nothing, yet its vacuum step lies 0.26 ± 0.05 V from that of the stack with no layer, for an unknown cause. So the zero of these shifts is unsure by about that much, and those from the blank were mostly more negative than the measured ones.", "threshold_shift_of_all_cells_V": {"mean": -0.479, "standard_error": 0.073, "cells": 128, "mean_from_the_stack_with_no_layer": -0.215}, "r2SCAN": {"vacuum_step_hafnia_less_silica_eV": -1.292, "slab_gap_eV": 4.187, "highest_filled_state_shares": {"Si": 0.02, "O": 0.95, "Hf": 0.0, "Dy": 0.01, "La": 0.01}, "lowest_empty_state_shares": {"Si": 0.0, "O": 0.4, "Hf": 0.59, "Dy": 0.0, "La": 0.01}, "threshold_shift_V": -0.104, "largest_force_left_eV_per_angstrom": 0.091, "dopants": {"Dy": {"effective_coordination_number": 5.19, "oxygen_bond_angstrom": 2.231, "share_of_its_oxygens_on_Si": 0.67, "share_of_its_oxygens_on_Hf": 0.39}, "La": {"effective_coordination_number": 5.53, "oxygen_bond_angstrom": 2.479, "share_of_its_oxygens_on_Si": 0.52, "share_of_its_oxygens_on_Hf": 0.48}}, "Si_O_Si_bridges": 39, "oxygens_on_one_Si": 18, "O_O_bonds": 0}, "structure_from_the_learned_potentials": {"cell_angstrom": [10.5, 10.5, 29.0], "elements": "Si O O Si O O O O O O O O O O Si O O O O Si O Si O Si O O O Si O O Si O Si Si O O O O O Si O O Si Si Si Si Si O O O O O O Si Si O O O Si Si Si Si O O O O O O Si Si O O O O Hf O O Hf Hf O O Hf O O O O O Hf Hf O O Hf Hf O O Hf O O O O O Hf O O O Hf Hf Hf O O Hf O O O Hf O O O O O O O O Hf O Hf Hf Hf Hf O O O O O O O O Hf Hf Hf Hf O O O Dy La Dy O O O O La O O O O O La O O Dy O Dy La", "tags": "10011111001101001000000010101101100110010001010000011001001111001111100122122122222111111222112121112121222112121222112211221121211122121222111111111111111111111111", "positions_angstrom": [[5.422, 5.397, 9.858], [6.033, 1.217, 6.203], [3.886, 8.082, 8.519], [3.556, 3.409, 13.852], [8.943, 10.075, 12.987], [10.43, 2.055, 13.43], [9.825, 0.936, 9.67], [6.855, 4.882, 10.366], [4.447, 2.524, 7.93], [1.002, 2.716, 5.166], [3.114, 2.832, 12.342], [7.379, 1.206, 10.35], [8.086, 0.843, 7.889], [1.585, 7.815, 9.726], [3.244, 1.565, 8.459], [6.092, 9.52, 7.735], [9.024, 2.923, 11.345], [9.304, 9.105, 7.938], [6.905, 5.936, 5.932], [1.547, 9.244, 5.77], [5.449, 5.414, 8.182], [9.769, 4.477, 8.399], [0.288, 3.91, 7.299], [2.596, 6.413, 5.893], [7.666, 10.445, 15.664], [10.462, 9.365, 5.491], [8.578, 9.314, 10.327], [6.982, 0.121, 6.905], [2.335, 0.44, 17.596], [4.25, 4.307, 10.337], [2.14, 1.703, 5.781], [9.293, 4.598, 13.031], [2.371, 6.432, 13.785], [4.805, 9.402, 8.706], [7.857, 9.764, 5.837], [8.768, 3.248, 8.874], [0.398, 9.03, 11.724], [8.753, 5.523, 7.709], [1.642, 5.239, 5.295], [3.84, 2.868, 10.873], [5.622, 3.816, 6.031], [9.032, 7.354, 5.874], [8.516, 5.862, 6.145], [6.034, 0.578, 11.02], [4.952, 2.414, 6.379], [9.238, 9.01, 11.819], [9.152, 8.893, 6.303], [4.192, 6.049, 5.874], [2.104, 0.169, 5.229], [2.278, 7.878, 5.188], [9.487, 4.816, 5.284], [2.772, 2.067, 9.92], [2.926, 9.116, 11.702], [5.515, 5.344, 6.546], [2.284, 7.912, 8.27], [5.424, 9.772, 10.182], [2.138, 6.531, 7.448], [2.01, 1.713, 7.417], [8.909, 10.258, 8.992], [1.715, 8.125, 11.314], [9.184, 2.978, 12.97], [8.71, 2.104, 9.992], [3.814, 0.082, 8.297], [1.738, 9.137, 7.374], [10.352, 5.162, 9.706], [3.426, 10.366, 14.482], [5.1, 6.761, 10.678], [5.068, 1.851, 10.978], [7.364, 8.817, 15.778], [0.465, 4.179, 5.709], [3.65, 2.209, 5.432], [1.761, 6.761, 12.243], [7.38, 10.175, 23.767], [2.132, 3.164, 23.785], [3.749, 8.395, 19.898], [2.132, 10.168, 23.772], [4.575, 6.661, 23.834], [7.03, 8.312, 19.411], [6.004, 3.164, 22.293], [9.819, 3.168, 23.831], [7.379, 3.171, 23.761], [0.759, 10.169, 22.301], [9.821, 6.671, 23.824], [8.761, 3.115, 19.463], [5.736, 6.92, 20.184], [4.561, 3.644, 16.808], [6.423, 10.194, 20.213], [1.902, 1.225, 19.488], [3.189, 2.111, 16.687], [2.132, 6.671, 23.783], [4.575, 3.159, 23.828], [0.761, 3.17, 22.31], [7.705, 4.742, 19.751], [8.829, 9.469, 19.569], [10.144, 4.919, 22.015], [0.186, 8.44, 19.395], [2.168, 8.416, 21.821], [8.38, 6.694, 19.384], [5.086, 8.907, 18.501], [1.106, 6.596, 14.796], [7.416, 8.418, 21.816], [4.812, 4.09, 18.711], [10.142, 8.42, 22.009], [6.7, 4.796, 18.022], [2.171, 4.921, 21.828], [8.674, 8.419, 23.398], [3.424, 1.411, 23.406], [5.149, 0.487, 18.675], [2.249, 8.204, 18.709], [7.418, 4.926, 21.812], [8.305, 0.971, 19.768], [4.575, 10.161, 23.831], [6.091, 3.51, 20.197], [9.821, 10.169, 23.824], [8.671, 1.419, 23.395], [7.415, 1.42, 21.809], [6.997, 1.323, 18.39], [10.489, 8.149, 17.48], [10.143, 1.422, 22.011], [4.888, 1.412, 22.009], [0.953, 10.095, 20.245], [10.352, 4.953, 18.17], [4.893, 4.915, 22.018], [3.424, 8.411, 23.407], [1.08, 3.105, 20.208], [1.447, 4.926, 19.481], [8.671, 4.919, 23.398], [9.306, 0.733, 14.705], [6.005, 10.165, 22.298], [7.973, 2.319, 13.84], [0.691, 6.64, 20.22], [10.231, 1.182, 18.821], [2.168, 1.424, 21.821], [4.891, 8.413, 22.016], [2.554, 2.564, 14.829], [7.381, 6.67, 23.777], [6.036, 10.445, 12.492], [0.762, 6.67, 22.306], [6.01, 6.665, 22.303], [3.427, 4.912, 23.411], [10.126, 2.896, 17.84], [3.912, 2.205, 18.942], [6.044, 8.702, 14.851], [3.311, 5.312, 19.047], [8.733, 5.425, 11.007], [2.036, 8.954, 16.238], [5.509, 0.414, 14.61], [1.651, 2.972, 17.765], [9.228, 2.285, 16.209], [4.883, 0.905, 16.694], [3.121, 4.972, 13.802], [1.866, 0.552, 13.087], [3.456, 7.537, 14.167], [8.659, 7.986, 15.272], [8.407, 5.249, 15.614], [3.6, 10.354, 20.017], [5.071, 2.947, 14.188], [4.967, 8.167, 12.467], [8.852, 7.435, 12.157], [7.316, 8.258, 17.342], [8.942, 6.614, 17.227], [0.565, 10.328, 14.982], [9.56, 6.458, 14.113], [6.968, 3.536, 15.816]]}, "structure_after_r2SCAN": {"cell_angstrom": [10.5, 10.5, 29.0], "elements": "Si O O Si O O O O O O O O O O Si O O O O Si O Si O Si O O O Si O O Si O Si Si O O O O O Si O O Si Si Si Si Si O O O O O O Si Si O O O Si Si Si Si O O O O O O Si Si O O O O Hf O O Hf Hf O O Hf O O O O O Hf Hf O O Hf Hf O O Hf O O O O O Hf O O O Hf Hf Hf O O Hf O O O Hf O O O O O O O O Hf O Hf Hf Hf Hf O O O O O O O O Hf Hf Hf Hf O O O Dy La Dy O O O O La O O O O O La O O Dy O Dy La", "tags": "10011111001101001000000010101101100110010001010000011001001111001111100122122122222111111222112121112121222112121222112211221121211122121222111111111111111111111111", "positions_angstrom": [[5.452, 5.45, 9.848], [6.033, 1.217, 6.203], [3.886, 8.082, 8.519], [3.655, 3.717, 13.711], [9.022, 10.24, 12.936], [10.443, 2.256, 13.268], [9.816, 0.991, 9.641], [6.847, 4.828, 10.328], [4.447, 2.524, 7.93], [1.002, 2.716, 5.166], [3.125, 3.066, 12.27], [7.314, 1.307, 10.224], [8.086, 0.843, 7.889], [1.594, 7.838, 9.729], [3.244, 1.565, 8.459], [6.092, 9.52, 7.735], [8.936, 2.993, 11.256], [9.304, 9.105, 7.938], [6.905, 5.936, 5.932], [1.547, 9.244, 5.77], [5.449, 5.414, 8.182], [9.769, 4.477, 8.399], [0.288, 3.91, 7.299], [2.596, 6.413, 5.893], [7.856, 10.645, 15.517], [10.462, 9.365, 5.491], [8.549, 9.41, 10.316], [6.982, 0.121, 6.905], [2.77, 1.011, 17.402], [4.231, 4.399, 10.259], [2.14, 1.703, 5.781], [9.105, 4.714, 12.929], [2.433, 6.623, 13.792], [4.805, 9.402, 8.706], [7.857, 9.764, 5.837], [8.747, 3.247, 8.76], [0.424, 9.211, 11.614], [8.753, 5.523, 7.709], [1.642, 5.239, 5.295], [3.845, 2.97, 10.809], [5.622, 3.816, 6.031], [9.032, 7.354, 5.874], [8.516, 5.862, 6.145], [6.032, 0.651, 10.936], [4.952, 2.414, 6.379], [9.275, 9.15, 11.79], [9.152, 8.893, 6.303], [4.192, 6.049, 5.874], [2.104, 0.169, 5.229], [2.278, 7.878, 5.188], [9.487, 4.816, 5.284], [2.774, 2.1, 9.915], [2.963, 9.239, 11.638], [5.515, 5.344, 6.546], [2.284, 7.912, 8.27], [5.407, 9.821, 10.167], [2.138, 6.531, 7.448], [2.01, 1.713, 7.417], [8.926, 10.292, 8.968], [1.723, 8.272, 11.289], [9.112, 3.088, 12.859], [8.676, 2.158, 9.914], [3.814, 0.082, 8.297], [1.738, 9.137, 7.374], [10.326, 5.141, 9.724], [3.691, 10.788, 14.291], [5.235, 6.829, 10.684], [5.025, 1.9, 11.013], [7.528, 9.029, 15.568], [0.465, 4.179, 5.709], [3.65, 2.209, 5.432], [1.717, 6.967, 12.299], [7.766, 10.771, 23.536], [2.518, 3.76, 23.554], [4.134, 8.978, 19.694], [2.518, 10.765, 23.542], [4.961, 7.257, 23.603], [7.396, 8.865, 19.166], [6.39, 3.76, 22.062], [10.205, 3.764, 23.6], [7.765, 3.768, 23.53], [1.145, 10.766, 22.07], [10.207, 7.267, 23.594], [9.122, 3.649, 19.165], [6.051, 7.539, 19.962], [4.922, 4.227, 16.643], [6.822, 10.8, 19.96], [2.275, 1.821, 19.273], [3.574, 2.686, 16.471], [2.517, 7.267, 23.552], [4.961, 3.755, 23.598], [1.147, 3.767, 22.079], [8.105, 5.282, 19.531], [9.182, 10.046, 19.265], [10.53, 5.515, 21.784], [0.554, 9.024, 19.168], [2.554, 9.013, 21.59], [8.739, 7.242, 19.209], [5.445, 9.517, 18.268], [1.208, 6.426, 14.81], [7.802, 9.015, 21.585], [5.156, 4.7, 18.543], [10.528, 9.016, 21.778], [7.033, 5.358, 17.862], [2.557, 5.518, 21.597], [9.06, 9.016, 23.167], [3.81, 2.008, 23.175], [5.498, 1.076, 18.468], [2.62, 8.806, 18.509], [7.804, 5.523, 21.581], [8.661, 1.553, 19.503], [4.96, 10.758, 23.6], [6.47, 4.082, 19.994], [10.207, 10.766, 23.593], [9.057, 2.015, 23.164], [7.8, 2.016, 21.578], [7.344, 1.964, 18.119], [10.839, 8.66, 17.267], [10.529, 2.018, 21.78], [5.274, 2.009, 21.778], [1.318, 10.684, 20.017], [10.686, 5.472, 18.016], [5.279, 5.512, 21.787], [3.809, 9.007, 23.176], [1.455, 3.689, 20.004], [1.797, 5.498, 19.269], [9.057, 5.515, 23.167], [9.526, 0.926, 14.628], [6.391, 10.761, 22.068], [7.967, 2.397, 13.806], [1.062, 7.229, 19.994], [10.619, 1.768, 18.592], [2.554, 2.02, 21.59], [5.277, 9.009, 21.785], [2.595, 3.066, 14.76], [7.767, 7.266, 23.546], [6.168, 10.51, 12.388], [1.148, 7.266, 22.075], [6.396, 7.262, 22.072], [3.812, 5.508, 23.18], [10.506, 3.424, 17.534], [4.282, 2.802, 18.752], [6.155, 8.948, 14.723], [3.649, 5.924, 18.813], [8.658, 5.61, 10.924], [2.465, 9.444, 16.103], [5.823, 0.836, 14.403], [2.019, 3.522, 17.566], [9.558, 2.511, 16.043], [5.28, 1.486, 16.479], [3.434, 5.329, 13.585], [2.016, 0.782, 12.904], [3.354, 7.868, 14.217], [8.778, 8.126, 15.038], [8.854, 5.373, 15.676], [3.987, 10.936, 19.827], [5.117, 3.145, 14.102], [5.021, 8.339, 12.49], [8.911, 7.567, 12.103], [7.578, 8.552, 17.151], [9.337, 7.06, 17.047], [0.818, 10.57, 14.784], [9.735, 6.495, 13.989], [7.277, 3.755, 15.887]]}, "notes_on_the_results": {"known_limit": "Where our DFT code holds a lanthanide's 4f shell in the core, it uses pslibrary's PAW files with an added f projector. That projector was set by agreement with VASP, so a repeat in VASP isn't wholly independent. "}, "run_times": ["melt and quench of 2 cells with the learned potential PET-MAD, 64 runs (164 atoms): 2,774 to 5,912 s each on 4 vCPUs (AMD EPYC, Intel Xeon).", "r²SCAN relaxation in our DFT code, 128 runs (164 atoms): 111 to 2,070 s each on 16 vCPUs (AMD EPYC, Intel Xeon).", "HSE06 single point in our DFT code, 4 runs (164 atoms): 469 to 1,177 s each on 16 vCPUs (AMD EPYC, Intel Xeon)."]}